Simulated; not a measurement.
{"molecule": "IrF2Cl2", "what": "How dichlorodifluoroiridium ionises, takes up an electron and breaks into ions, in the gas", "formula": "Cl2F2Ir", "about": "Each species is calculated as one molecule in vacuum, in its lowest form found. Molecules are chosen to fill series, and some have never been made.", "series": ["The ions of MF2Cl2, in the gas", "The ions of IrCl2X2, in the gas", "The ions of IrFₙCl2, in the gas", "The ions of IrF₄₋ₙClₙ, in the gas", "The ions of IrF2Clₙ, in the gas", "Ions by the loss of F from MF2Cl2, in the gas", "Ions by the loss of X from IrCl2X2, in the gas", "Ions by the loss of F from IrF₄₋ₙClₙ, in the gas", "Ions by the loss of F from IrF2Clₙ, in the gas", "Ions by the loss of Cl from MF2Cl2, in the gas", "Ions by the loss of Cl from IrCl2X2, in the gas", "Ions by the loss of Cl from IrFₙCl2, in the gas", "Ions by the loss of Cl from IrF₄₋ₙClₙ, in the gas"], "method": {"program": "PySCF 2.15.1, with density fitting. Our own code converges most of its orbitals, by direct minimisation, moves the atoms, and does some of its sums in a faster order.", "structures": "Relaxed in ωB97X-D3(BJ) and def2-TZVP (def2-SVP on C and H past 12 atoms), with core potentials beyond Kr, and with diffuse s and p functions for an anion. Differences of its forces gave the harmonic vibrations. Hirshfeld's charges and spins rest on spherical, spin-restricted Hartree–Fock atoms in their ground configurations, with fractional fillings.", "search": "A neutral's shapes, conformers and spins were searched with the learned potential OrbMol-v2, and then with DFT. Each ion was relaxed in its likely spins, first in def2-SVP, from the neutral's structure, from forms that the potential proposed and, with up to 8 atoms, from stretched and bent ones. It's the lowest form that any start reached, even if its bonds changed. Other isomers weren't searched for, and may lie lower.", "energies": "Differences of single points on those structures, with all electrons and scalar relativity (X2C), in x2c-TZVPPall with diffuse s, p and d functions (on H, x2c-TZVPall with a diffuse s). Each electronic state is the lowest found in ωB97X-D3(BJ), and the other methods start from it. Open shells are unrestricted, and so is a singlet where that was found to lower it. The main method is ωB97M-V, whose VV10 term is added after convergence, and B2GP-PLYP is a double hybrid. Each species has the spin that is lowest in ωB97M-V, unless all three other functionals put another lower. PBE0, and r²SCAN more so, tend to spread a hole or an extra electron too widely, which makes such ions too stable. An anion counts only if it holds its electron, in ωB97M-V and at its own structure, since the energy of one that doesn't depends on the basis.", "CCSD(T)": "On BHandHLYP's determinant of the same state, in x2c-QZVPPall with diffuse s to f functions (on H, x2c-TZVPPall with diffuse s and p). The empty orbitals are cut to the natural ones with fillings over about 10⁻⁴, and MP2 adds the rest. The valence is correlated, with the outer core of groups 1 to 12 and the filled d shell of groups 13 and 14. It isn't extrapolated to a complete basis.", "shared_terms": "Every method's value includes the same spin–orbit shift, from two-component X2C with Boettger's screening, in a split-valence basis, with 30% exact and 70% non-collinear Slater exchange, whose spin part is scaled where a transition metal's spin would otherwise change. In tests that scaling itself lowered a state by up to 0.14 eV (2% of an ionisation energy), and which states had it isn't recorded. The shift can also miss much of a degenerate level's lowering, which matters most in small radicals of heavy metals. Adiabatic values and thresholds are for 0 K, with the same unscaled zero-point energies. Vertical ones have none. An affinity is positive where the anion lies below the neutral."}, "checks_against_measurements": ["On 24 measured vertical ionisation energies of transition metals' compounds (d⁰ and d¹⁰ halides and oxides, metallocenes and two carbonyls), ωB97M-V is off by a mean of 0.22 eV (2.3%), which passes the limit of 5% that was set beforehand, as do its trends. It had no case like this one, so this counts as unchecked.", "On 23 measured adiabatic ionisation energies of transition metals' compounds (small oxides, carbonyls, Cp compounds and three monofluorides), ωB97M-V is off by a mean of 0.22 eV (2.9%), which passes the limit of 5% that was set beforehand, as do its trends. It had no case like this one, so this counts as unchecked.", "On 36 measured adiabatic electron affinities of transition metals' compounds (mostly oxides and carbonyls, with only two halides), ωB97M-V is off by a mean of 0.20 eV (9.8%), which passes the limit of 12% that was set beforehand, as do its trends. It had no case like this one, so this counts as unchecked.", "On 14 measured vertical detachment energies (two thirds of them of metal halides' closed-shell anions), ωB97M-V is off by a mean of 0.13 eV (2.7%), but that is too few to judge. It gave no value for 1 more. Its mean signed error is -2.0%, and its largest is 0.22 eV. Its differences between related molecules are 17% off, and 5 of the 5 that are clearly not zero have the right sign. The other methods' mean errors are PBE0-D3(BJ) 11.1% on 14, r²SCAN-D4 15.0% on 14, B2GP-PLYP-D3(BJ) 5.4% on 14, CCSD(T) 1.2% on 14.", "On 16 measured thresholds of dissociative ionisation (of halomethanes, three hydrides and three carbonyls), ωB97M-V is off by a mean of 0.25 eV (2.1%), which passes the limit of 3% that was set beforehand, as do its trends. It had no case like this one, so this counts as unchecked.", "Vertical affinities and the other thresholds have no check of their own."], "check_of_the_search": "120 of these molecules, of up to 25 atoms, were drawn at random and calculated again from other starts, with twice the search. Of 63 main-group ones, 59 kept their ionisation energies and adiabatic affinity within 0.05 eV (about 0.5% of an ionisation energy), and in 1 a value changed by over 0.2 eV or only one search found the ion. Of 57 with a transition metal, 54 kept their ionisation energies and adiabatic affinity within 0.05 eV (about 0.5% of an ionisation energy), and in none a value changed by over 0.2 eV or only one search found the ion.", "check_in_a_second_code": "Psi4 1.11 repeated ωB97M-V's single points for 56 small molecules drawn at random, from its own first guess and with no search for the electronic state. Of 99 adiabatic ionisation energies and affinities, 88 agree within 0.02 eV (about 0.2% of an ionisation energy, or 1% of an affinity), and 9 differ by over 0.1 eV. In 8 of those Psi4's total energies are the higher, as they would be if it stopped in a higher state. The median difference is 0.3 meV. ", "doubts": ["Some of these results are doubtful; see the notes after them."], "ionisation": {"vertical_ionisation_energy": {"eV": {"ωB97M-V": 11.43, "PBE0-D3(BJ)": 11.25, "r²SCAN-D4": 10.76, "B2GP-PLYP-D3(BJ)": 11.55, "CCSD(T)": 11.36}, "agreement": "They agree on its sign, and span 0.79 eV (7% of ωB97M-V's).", "of_which_eV": {"spin–orbit": -0.13}}, "adiabatic_ionisation_energy": {"eV": {"ωB97M-V": 10.71, "PBE0-D3(BJ)": 10.65, "r²SCAN-D4": 10.59, "B2GP-PLYP-D3(BJ)": 10.52, "CCSD(T)": 10.68}, "agreement": "They agree on its sign, and span 0.19 eV (2% of ωB97M-V's).", "of_which_eV": {"zero-point": -0.01, "spin–orbit": -0.23}}, "the_ion's_relaxation_from_the_neutral's_structure_in_ωB97M-V_eV": -0.62, "the_orbital_that_is_emptied_in_ωB97M-V": {"percent_on": {"Cl 3p": 76, "Ir 5d": 24}, "rms_radius_Å": 1.7, "without_that_electron_it_is_a": "triplet"}}, "attachment": {"vertical_electron_affinity": {"eV": {"ωB97M-V": 4.44, "PBE0-D3(BJ)": 4.17, "r²SCAN-D4": 3.86, "B2GP-PLYP-D3(BJ)": 4.27, "CCSD(T)": 4.38}, "agreement": "They agree on its sign, and span 0.58 eV (13% of ωB97M-V's).", "of_which_eV": {"spin–orbit": 0.19}}, "adiabatic_electron_affinity": {"eV": {"ωB97M-V": 4.64, "PBE0-D3(BJ)": 4.32, "r²SCAN-D4": 4.04, "B2GP-PLYP-D3(BJ)": 4.45, "CCSD(T)": 4.58}, "agreement": "They agree on its sign, and span 0.60 eV (13% of ωB97M-V's).", "of_which_eV": {"zero-point": 0.02, "spin–orbit": 0.18}}, "anion's_vertical_detachment_energy": {"eV": {"ωB97M-V": 4.84, "PBE0-D3(BJ)": 4.53, "r²SCAN-D4": 4.19, "B2GP-PLYP-D3(BJ)": 4.64, "CCSD(T)": 4.76}, "agreement": "They agree on its sign, and span 0.65 eV (13% of ωB97M-V's).", "of_which_eV": {"spin–orbit": 0.17}}, "the_ion's_relaxation_from_the_neutral's_structure_in_ωB97M-V_eV": -0.2, "the_extra_electron's_orbital_in_the_relaxed_anion_in_ωB97M-V": {"percent_on": {"Ir 5d": 63, "Cl 3p": 36}, "rms_radius_Å": 1.8, "without_that_electron_it_is_a": "quartet"}}, "breaking": {"a_threshold_is": "The least energy that an electron has to bring, for two parts at rest in their lowest forms. An ion can appear later than that, since no barrier or rate of breaking is calculated, and attachment happens only at the molecule's resonances, which aren't calculated either. A negative threshold means that the step gives out energy. To break a bond into neutrals or an ion pair, an electron usually has to excite the molecule first, which can take several eV more than the energy given. Only the breaks that are listed were calculated, and another, such as one within a ligand or the loss of H2 or HX, may need less.", "breaks": [{"parts": [{"species": "IrFCl2", "name": "dichlorofluoroiridium", "spins": {"IrFCl2": "triplet", "IrFCl2⁺": "doublet", "IrFCl2⁻": "doublet"}, "in_ωB97M-V_eV": {"adiabatic ionisation energy": 9.94, "adiabatic electron affinity": 3.4}}, {"species": "F", "name": "fluorine atom", "spins": {"F": "doublet", "F⁺": "triplet", "F⁻": "singlet"}, "in_ωB97M-V_eV": {"adiabatic ionisation energy": 17.43, "adiabatic electron affinity": 3.34}}], "thresholds": [{"bond dissociation energy at 0 K": "IrF2Cl2 → IrFCl2 + F", "eV": {"ωB97M-V": 3.25, "PBE0-D3(BJ)": 3.37, "r²SCAN-D4": 3.81, "B2GP-PLYP-D3(BJ)": 3.31, "CCSD(T)": 3.29}, "agreement": "They agree on its sign, and span 0.56 eV (17% of ωB97M-V's).", "of_which_eV": {"zero-point": -0.07, "spin–orbit": -0.14}}, {"dissociative ionisation": "e⁻ + IrF2Cl2 → IrFCl2⁺ + F + 2 e⁻", "eV": {"ωB97M-V": 13.19, "PBE0-D3(BJ)": 13.13, "r²SCAN-D4": 13.36, "B2GP-PLYP-D3(BJ)": 12.98, "CCSD(T)": 13.11}, "agreement": "They agree on its sign, and span 0.38 eV (3% of ωB97M-V's).", "of_which_eV": {"zero-point": -0.06, "spin–orbit": -0.22}, "dissociation_energy_of_IrF2Cl2⁺_into_these_in_ωB97M-V_eV": 2.48}, {"dissociative ionisation": "e⁻ + IrF2Cl2 → IrFCl2 + F⁺ + 2 e⁻", "eV": {"ωB97M-V": 20.68, "PBE0-D3(BJ)": 20.8, "r²SCAN-D4": 21.33, "B2GP-PLYP-D3(BJ)": 20.68, "CCSD(T)": 20.61}, "agreement": "They agree on its sign, and span 0.72 eV (3% of ωB97M-V's).", "of_which_eV": {"zero-point": -0.07, "spin–orbit": -0.14}, "dissociation_energy_of_IrF2Cl2⁺_into_these_in_ωB97M-V_eV": 9.97}, {"dissociative attachment": "e⁻ + IrF2Cl2 → IrFCl2⁻ + F", "eV": {"ωB97M-V": -0.15, "PBE0-D3(BJ)": 0.22, "r²SCAN-D4": 0.81, "B2GP-PLYP-D3(BJ)": 0.04, "CCSD(T)": -0.05}, "agreement": "They disagree on its sign, and span 0.96 eV (640% of ωB97M-V's).", "of_which_eV": {"zero-point": -0.09, "spin–orbit": -0.23}, "dissociation_energy_of_IrF2Cl2⁻_into_these_in_ωB97M-V_eV": 4.49}, {"dissociative attachment": "e⁻ + IrF2Cl2 → IrFCl2 + F⁻", "eV": {"ωB97M-V": -0.09, "PBE0-D3(BJ)": 0.15, "r²SCAN-D4": 0.52, "B2GP-PLYP-D3(BJ)": -0.04, "CCSD(T)": -0.06}, "agreement": "They disagree on its sign, and span 0.61 eV (678% of ωB97M-V's).", "of_which_eV": {"zero-point": -0.07, "spin–orbit": -0.14}, "dissociation_energy_of_IrF2Cl2⁻_into_these_in_ωB97M-V_eV": 4.56}, {"ion pair": "e⁻ + IrF2Cl2 → IrFCl2⁺ + F⁻ + e⁻", "eV": {"ωB97M-V": 9.85, "PBE0-D3(BJ)": 9.91, "r²SCAN-D4": 10.07, "B2GP-PLYP-D3(BJ)": 9.62, "CCSD(T)": 9.76}, "agreement": "They agree on its sign, and span 0.45 eV (5% of ωB97M-V's).", "of_which_eV": {"zero-point": -0.06, "spin–orbit": -0.22}}]}, {"parts": [{"species": "IrF2Cl", "name": "chlorodifluoroiridium", "spins": {"IrF2Cl": "triplet", "IrF2Cl⁺": "quartet", "IrF2Cl⁻": "doublet"}, "in_ωB97M-V_eV": {"adiabatic ionisation energy": 10.5, "adiabatic electron affinity": 3.2}}, {"species": "Cl", "name": "chlorine atom", "spins": {"Cl": "doublet", "Cl⁺": "triplet", "Cl⁻": "singlet"}, "in_ωB97M-V_eV": {"adiabatic ionisation energy": 12.99, "adiabatic electron affinity": 3.59}}], "thresholds": [{"bond dissociation energy at 0 K": "IrF2Cl2 → IrF2Cl + Cl", "eV": {"ωB97M-V": 2.41, "PBE0-D3(BJ)": 2.67, "r²SCAN-D4": 3.03, "B2GP-PLYP-D3(BJ)": 2.54, "CCSD(T)": 2.46}, "agreement": "They agree on its sign, and span 0.62 eV (26% of ωB97M-V's).", "of_which_eV": {"zero-point": -0.05, "spin–orbit": -0.14}}, {"dissociative ionisation": "e⁻ + IrF2Cl2 → IrF2Cl⁺ + Cl + 2 e⁻", "eV": {"ωB97M-V": 12.91, "PBE0-D3(BJ)": 12.97, "r²SCAN-D4": 13.09, "B2GP-PLYP-D3(BJ)": 12.86, "CCSD(T)": 12.92}, "agreement": "They agree on its sign, and span 0.23 eV (2% of ωB97M-V's).", "of_which_eV": {"zero-point": -0.03, "spin–orbit": -0.1}, "dissociation_energy_of_IrF2Cl2⁺_into_these_in_ωB97M-V_eV": 2.21}, {"dissociative ionisation": "e⁻ + IrF2Cl2 → IrF2Cl + Cl⁺ + 2 e⁻", "eV": {"ωB97M-V": 15.4, "PBE0-D3(BJ)": 15.64, "r²SCAN-D4": 16.05, "B2GP-PLYP-D3(BJ)": 15.42, "CCSD(T)": 15.36}, "agreement": "They agree on its sign, and span 0.69 eV (4% of ωB97M-V's).", "of_which_eV": {"zero-point": -0.05, "spin–orbit": -0.11}, "dissociation_energy_of_IrF2Cl2⁺_into_these_in_ωB97M-V_eV": 4.69}, {"dissociative attachment": "e⁻ + IrF2Cl2 → IrF2Cl⁻ + Cl", "eV": {"ωB97M-V": -0.79, "PBE0-D3(BJ)": -0.31, "r²SCAN-D4": 0.2, "B2GP-PLYP-D3(BJ)": -0.57, "CCSD(T)": -0.7}, "agreement": "They disagree on its sign, and span 0.99 eV (125% of ωB97M-V's).", "of_which_eV": {"zero-point": -0.07, "spin–orbit": -0.27}, "dissociation_energy_of_IrF2Cl2⁻_into_these_in_ωB97M-V_eV": 3.86}, {"dissociative attachment": "e⁻ + IrF2Cl2 → IrF2Cl + Cl⁻", "eV": {"ωB97M-V": -1.18, "PBE0-D3(BJ)": -0.85, "r²SCAN-D4": -0.54, "B2GP-PLYP-D3(BJ)": -0.97, "CCSD(T)": -1.06}, "agreement": "They agree on its sign, and span 0.64 eV (54% of ωB97M-V's).", "of_which_eV": {"zero-point": -0.05, "spin–orbit": -0.1}, "dissociation_energy_of_IrF2Cl2⁻_into_these_in_ωB97M-V_eV": 3.47}, {"ion pair": "e⁻ + IrF2Cl2 → IrF2Cl⁺ + Cl⁻ + e⁻", "eV": {"ωB97M-V": 9.33, "PBE0-D3(BJ)": 9.45, "r²SCAN-D4": 9.52, "B2GP-PLYP-D3(BJ)": 9.35, "CCSD(T)": 9.39}, "agreement": "They agree on its sign, and span 0.19 eV (2% of ωB97M-V's).", "of_which_eV": {"zero-point": -0.03, "spin–orbit": -0.06}}]}], "notes": ["In ωB97M-V the lowest dissociative ionisation here is e⁻ + IrF2Cl2 → IrF2Cl⁺ + Cl + 2 e⁻, at 12.91 eV. It's the lowest in the other methods too.", "In ωB97M-V the lowest dissociative attachment here is e⁻ + IrF2Cl2 → IrF2Cl + Cl⁻, at -1.18 eV. It's the lowest in the other methods too."]}, "structures": [{"species": "IrF2Cl2", "spin": "quartet", "⟨S²⟩_in_ωB97M-V": 3.76, "spins_relaxed": ["doublet", "quartet", "sextet"], "starts_relaxed": {"by the learned potential": 42, "by DFT": 18}, "in_ωB97X-D3(BJ)": {"parts": [{"part": "Ir", "count": 1, "Hirshfeld_charge_e": 0.51, "Hirshfeld_spin": 2.0}, {"part": "F", "count": 2, "distances_Å": {"Ir–F": 1.843}, "Hirshfeld_charge_e": -0.18, "Hirshfeld_spin": 0.21}, {"part": "Cl", "count": 2, "distances_Å": {"Ir–Cl": 2.204}, "Hirshfeld_charge_e": -0.07, "Hirshfeld_spin": 0.29}], "angles_degrees": {"Cl–Ir–Cl": [180], "Cl–Ir–F": [90], "F–Ir–F": [180]}, "zero_point_energy_eV": 0.194, "harmonic_wavenumbers_cm⁻¹": "50 152 185 253 263 402 427 685 707", "atoms_Å": "Ir 0.000 0.000 0.000; F 1.698 -0.243 0.674; F -1.698 0.241 -0.674; Cl 0.055 2.112 0.629; Cl -0.051 -2.112 -0.627"}}, {"species": "IrF2Cl2⁺", "spin": "singlet", "spins_relaxed": ["singlet", "triplet", "quintet"], "electronic_energies_of_other_low_spins_over_this_one_eV": {"triplet": {"ωB97M-V": 0.02, "PBE0-D3(BJ)": -0.04, "r²SCAN-D4": -0.06, "B2GP-PLYP-D3(BJ)": 0.02}, "quintet": {"ωB97M-V": 0.36, "PBE0-D3(BJ)": 0.15, "r²SCAN-D4": 0.03, "B2GP-PLYP-D3(BJ)": 0.3}}, "starts_relaxed": {"by the learned potential": 60, "by DFT": 23}, "in_ωB97X-D3(BJ)": {"parts": [{"part": "Ir", "count": 1, "Hirshfeld_charge_e": 0.8}, {"part": "F", "count": 2, "distances_Å": {"Ir–F": 1.802}, "Hirshfeld_charge_e": -0.06}, {"part": "Cl", "count": 2, "distances_Å": {"Ir–Cl": 2.145}, "Hirshfeld_charge_e": 0.16}], "angles_degrees": {"Cl–Ir–Cl": [97], "Cl–Ir–F": [108], "F–Ir–F": [124]}, "zero_point_energy_eV": 0.184, "harmonic_wavenumbers_cm⁻¹": "62 78 110 113 167 444 477 754 755", "atoms_Å": "Ir 0.000 0.000 0.000; F 1.079 -0.445 1.373; F -1.796 0.072 0.129; Cl 0.683 1.862 -0.818; Cl 0.502 -1.241 -1.676"}}, {"species": "IrF2Cl2⁻", "spin": "triplet", "⟨S²⟩_in_ωB97M-V": 2.01, "spins_relaxed": ["singlet", "triplet", "quintet"], "electronic_energies_of_other_low_spins_over_this_one_eV": {"singlet": {"ωB97M-V": 0.36, "PBE0-D3(BJ)": 0.36, "r²SCAN-D4": 0.34, "B2GP-PLYP-D3(BJ)": 0.4, "note": "This is a mixture of spins (⟨S²⟩ is 0.98 in ωB97M-V), so the pure singlet's gap may differ much. It's probably about twice as large."}}, "starts_relaxed": {"by the learned potential": 44, "by DFT": 18}, "in_ωB97X-D3(BJ)": {"parts": [{"part": "Ir", "count": 1, "Hirshfeld_charge_e": 0.23, "Hirshfeld_spin": 1.56}, {"part": "F", "count": 2, "distances_Å": {"Ir–F": 1.863}, "Hirshfeld_charge_e": -0.26, "Hirshfeld_spin": 0.17}, {"part": "Cl", "count": 2, "distances_Å": {"Ir–Cl": 2.309}, "Hirshfeld_charge_e": -0.36, "Hirshfeld_spin": 0.05}], "angles_degrees": {"Cl–Ir–Cl": [180], "Cl–Ir–F": [90], "F–Ir–F": [180]}, "zero_point_energy_eV": 0.178, "harmonic_wavenumbers_cm⁻¹": "106 136 192 216 253 332 340 643 646", "atoms_Å": "Ir 0.000 0.000 0.000; F 1.791 -0.169 0.485; F -1.791 0.172 -0.484; Cl -0.006 2.167 0.795; Cl 0.005 -2.168 -0.794"}}], "notes_on_the_results": {"doubts": ["The methods disagree on the spin of IrF2Cl2⁺: the triplet is lower in PBE0-D3(BJ) and r²SCAN-D4, by up to 0.06 eV. The relaxed IrF2Cl2⁺ is taken as the singlet in every method.", "The methods disagree on the spin of IrFCl2⁺: the quartet is lower in r²SCAN-D4, by up to 0.03 eV. The relaxed IrFCl2⁺ is taken as the doublet in every method.", "The doublet of IrF2Cl⁺ lies too close to its quartet to be sure of its spin.", "The methods disagree on the spin of IrF2Cl⁻: the quartet is lower in r²SCAN-D4, by up to 0.10 eV. The relaxed IrF2Cl⁻ is taken as the doublet in every method.", "In ωB97M-V, IrF2Cl2⁺ at the neutral's structure is a mixture of spins (⟨S²⟩ is 2.58, against 2.00 for a pure triplet), and no energy is corrected for that.", "In r²SCAN-D4, IrF2Cl2⁺ at the neutral's structure slid away from the electronic state that it started in."]}, "run_times": ["search over shapes, conformers and spins, with the learned potential OrbMol-v2, 3 runs (4 to 5 atoms): 20 to 21 s each on 4 vCPUs (AMD EPYC).", "ωB97X-D3(BJ) relaxations of a neutral species, with its vibrations, and its single points in four functionals and with spin–orbit coupling, and its ions at that structure, its Hartree–Fock orbitals and its dipole in small fields, in PySCF (5 atoms): 2,097 s on 8 vCPUs (Intel Xeon).", "CCSD(T) in a quadruple-zeta basis, in PySCF, 18 runs (4 to 5 atoms): 338 to 3,096 s each on 16 vCPUs (AMD EPYC, Intel Xeon).", "search over the ions' shapes, conformers and spins, with the learned potential OrbMol-v2, 3 runs (4 to 5 atoms): 26 to 43 s each on 4 vCPUs (AMD EPYC).", "ωB97X-D3(BJ) relaxations of a cation, with its vibrations, and its single points in four functionals and with spin–orbit coupling, in PySCF (5 atoms): 1,179 s on 8 vCPUs (AMD EPYC).", "ωB97X-D3(BJ) relaxations of an anion, with its vibrations, and its single points in four functionals and with spin–orbit coupling, in PySCF (5 atoms): 1,412 s on 8 vCPUs (AMD EPYC).", "ωB97X-D3(BJ) relaxations of a neutral species, with its vibrations, and its single points in four functionals and with spin–orbit coupling, and its ions at that structure, its Hartree–Fock orbitals and its dipole in small fields, in PySCF, 4 runs (1 to 4 atoms): 14 to 1,975 s each on 4 vCPUs (AMD EPYC, Intel Xeon).", "ωB97X-D3(BJ) relaxations of a cation, with its vibrations, and its single points in four functionals and with spin–orbit coupling, in PySCF, 4 runs (1 to 4 atoms): 10 to 1,497 s each on 4 vCPUs (AMD EPYC).", "ωB97X-D3(BJ) relaxations of an anion, with its vibrations, and its single points in four functionals and with spin–orbit coupling, in PySCF, 4 runs (1 to 4 atoms): 13 to 1,540 s each on 4 vCPUs (AMD EPYC).", "CCSD(T) in a quadruple-zeta basis, in PySCF, 6 runs (1 atoms): 6 to 10 s each on 4 vCPUs (AMD EPYC)."]}